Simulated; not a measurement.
{"material": "amorphous B₂Ti₂O₇ on GaN", "family": "amorphous insulators on GaN and silicon carbide", "design": {"channel": "GaN", "host": "B", "guest": "Ti", "share": 0.5, "nitrogen": 0}, "what": "one cell of amorphous B₂Ti₂O₇", "formula": "Ti20B20O70", "method": "Quenched from the melt with the learned potential PET-MAD, which also gave the vibrations, and relaxed with its cell in r²SCAN (our DFT code). The gap with vibrations is from one snapshot, so its difference from the gap at rest is noisy. A gap is at Γ. It passes over one filled level for every 20 anions, and up to as many empty ones that are spread over fewer than ten atoms. The optical permittivity is from r²SCAN in VASP.", "check_against_measurements": {"summary": "Barriers for holes were compared with 18 photoemission values from three groups, mostly of simple oxides on GaN. A change of insulator within one group's values was 0.63 eV off, against 1.03 eV for predicting no change, but among the metal oxides alone it was hardly better than predicting no change. Barriers for electrons failed the same check (1.6 eV off, no better than no change), and oxynitrides, the interface's own dipole and the other properties are unchecked.", "properties": {"barrier for holes": {"bar": "missed, with an error in a change of 0.63 eV, where 0.5 was allowed and predicting no change gives 1.03", "least_change_taken_as_resolved": "0.65 eV"}}, "failed": {"barrier for electrons": "an error in a change of 1.63 eV, against a bar of 0.50 and 1.60 for predicting no change"}}, "known_limit": "Against 12 measured cases on GaN and SiC, ten of this method's conduction edges were within about 0.8 eV, as often high as low. MgO's was about 3 eV too low, and that of an oxide of Al and Ti 1.5 eV too high. So a change in the barrier for electrons between insulators was no better than predicting none.", "caveats": ["By our own rule, a cell is partly crystallised if its cations' strongest Bragg peak is over half a perfect crystal's. Glassy ones have 0.15 to 0.4 of it, and some lie between.", "The hybrid's gaps of these glasses can miss those of real films by about 2 eV either way. Silica's is 9.9 eV against a measured 8.9 (Afanas'ev and Stesmans, 2000), and MgO's barriers on GaN are 2.3 eV for holes and 0.1 for electrons, against a measured 1.2 and 2.8 (Supardan and colleagues, 2019)."], "quench_ps": 13.8, "partly_crystallised": false, "density_g_cm3": 2.395, "optical_permittivity_zz": 3.053, "gap_ev": {"r2scan": 3.692, "hse06": 4.89, "dielectric_dependent_pbe0": 6.441, "dielectric_dependent_pbe0_with_vibrations": 6.307}, "cations": {"B": {"anions_around": 3.05, "median_bond_angstrom": 1.364}, "Ti": {"anions_around": 4.9, "median_bond_angstrom": 1.855}}, "largest_force_left_ev_angstrom": 0.019, "structure_from_learned_potential": {"lattice_angstrom": [[11.682, 0.0, 0.0], [0.0, 11.682, 0.0], [0.0, 0.0, 11.682]], "sites_fractional": [["B", 0.0032, 0.8248, 0.1895], ["O", 0.5048, 0.2668, 0.0231], ["O", 0.4194, 0.6946, 0.1071], ["B", 0.6518, 0.5513, 0.5155], ["O", 0.1784, 0.1011, 0.6577], ["O", 0.4108, 0.0965, 0.6617], ["O", 0.4432, 0.7892, 0.4664], ["Ti", 0.1803, 0.9528, 0.3147], ["O", 0.9196, 0.8373, 0.2742], ["O", 0.983, 0.2945, 0.2169], ["O", 0.2544, 0.5118, 0.0224], ["O", 0.1116, 0.8588, 0.2123], ["O", 0.5216, 0.164, 0.5121], ["O", 0.5963, 0.708, 0.8079], ["Ti", 0.7265, 0.31, 0.7508], ["B", 0.5557, 0.215, 0.4095], ["Ti", 0.4695, 0.9707, 0.2171], ["O", 0.0926, 0.3484, 0.6307], ["B", 0.5699, 0.4873, 0.7012], ["Ti", 0.0774, 0.9754, 0.5974], ["O", 0.0109, 0.1445, 0.0855], ["B", 0.5266, 0.155, 0.0499], ["B", 0.2287, 0.9791, 0.9548], ["O", 0.0498, 0.7457, 0.8604], ["Ti", 0.6502, 0.0446, 0.6047], ["O", 0.3966, 0.686, 0.85], ["O", 0.7437, 0.9615, 0.695], ["O", 0.126, 0.4465, 0.8183], ["O", 0.6921, 0.5003, 0.4187], ["Ti", 0.0116, 0.1846, 0.3591], ["Ti", 0.5294, 0.5601, 0.144], ["O", 0.9314, 0.5201, 0.8787], ["O", 0.49, 0.5198, 0.9869], ["O", 0.4688, 0.889, 0.0842], ["B", 0.6768, 0.0364, 0.9604], ["B", 0.8271, 0.7673, 0.2684], ["O", 0.0383, 0.1335, 0.5041], ["Ti", 0.3006, 0.985, 0.7132], ["O", 0.478, 0.2695, 0.3459], ["O", 0.4866, 0.5656, 0.7157], ["O", 0.8675, 0.3592, 0.7122], ["Ti", 0.9279, 0.6761, 0.8101], ["B", 0.8851, 0.6945, 0.0739], ["O", 0.1133, 0.0945, 0.2802], ["O", 0.9368, 0.9214, 0.6465], ["B", 0.9449, 0.2302, 0.1212], ["B", 0.7867, 0.2125, 0.9867], ["Ti", 0.1715, 0.1618, 0.1042], ["Ti", 0.6933, 0.7751, 0.9099], ["O", 0.6771, 0.1863, 0.6841], ["B", 0.1655, 0.4032, 0.3602], ["O", 0.9767, 0.7749, 0.088], ["O", 0.574, 0.8983, 0.3008], ["Ti", 0.485, 0.3815, 0.9192], ["Ti", 0.3282, 0.64, 0.9837], ["B", 0.8371, 0.8921, 0.6988], ["O", 0.2433, 0.0322, 0.0587], ["Ti", 0.2005, 0.3919, 0.9364], ["O", 0.132, 0.9256, 0.4569], ["O", 0.0375, 0.4196, 0.0291], ["O", 0.8777, 0.5068, 0.2836], ["O", 0.7578, 0.7365, 0.3564], ["O", 0.9377, 0.5759, 0.0773], ["O", 0.9677, 0.5918, 0.6821], ["O", 0.5621, 0.9231, 0.5531], ["O", 0.6203, 0.6609, 0.5199], ["O", 0.8598, 0.1543, 0.3488], ["O", 0.1834, 0.2421, 0.9756], ["O", 0.6706, 0.5004, 0.1621], ["O", 0.6428, 0.4763, 0.6117], ["O", 0.3476, 0.3678, 0.8668], ["O", 0.5718, 0.0857, 0.9652], ["Ti", 0.1614, 0.2318, 0.564], ["O", 0.7733, 0.0963, 0.9903], ["O", 0.1294, 0.9174, 0.9355], ["Ti", 0.5797, 0.7604, 0.3936], ["Ti", 0.3651, 0.3424, 0.2738], ["O", 0.3333, 0.9678, 0.295], ["O", 0.8056, 0.7016, 0.1706], ["O", 0.8292, 0.7036, 0.9614], ["O", 0.8235, 0.7907, 0.7625], ["O", 0.2782, 0.4178, 0.38], ["O", 0.7418, 0.2771, 0.9015], ["O", 0.2654, 0.2565, 0.1935], ["O", 0.6017, 0.7366, 0.0381], ["O", 0.3068, 0.9906, 0.8693], ["O", 0.3879, 0.8729, 0.6466], ["O", 0.8457, 0.2668, 0.0719], ["B", 0.4121, 0.1658, 0.5694], ["B", 0.499, 0.7788, 0.0748], ["O", 0.6657, 0.208, 0.3709], ["O", 0.6889, 0.9253, 0.9284], ["O", 0.7463, 0.0613, 0.4862], ["O", 0.5067, 0.1125, 0.1562], ["B", 0.1287, 0.8017, 0.9281], ["O", 0.567, 0.651, 0.2819], ["B", 0.9697, 0.5047, 0.9869], ["B", 0.461, 0.8619, 0.5572], ["Ti", 0.0009, 0.4441, 0.723], ["B", 0.4923, 0.6562, 0.7917], ["O", 0.1106, 0.3095, 0.4085], ["O", 0.4339, 0.4589, 0.2], ["O", 0.2118, 0.7393, 0.9805], ["O", 0.1102, 0.4777, 0.2882], ["B", 0.757, 0.1412, 0.4026], ["O", 0.321, 0.2291, 0.5337], ["O", 0.5867, 0.4028, 0.7849], ["Ti", 0.9896, 0.4565, 0.1964], ["Ti", 0.7325, 0.572, 0.2863], ["O", 0.1695, 0.8958, 0.6858]]}, "structure_after_r2scan": {"lattice_angstrom": [[11.621, -0.015, 0.128], [-0.015, 11.572, 0.022], [0.128, 0.022, 11.827]], "sites_fractional": [["B", 0.9907, 0.8161, 0.1986], ["O", 0.5086, 0.2599, 0.0184], ["O", 0.4179, 0.6866, 0.096], ["B", 0.6351, 0.5428, 0.5132], ["O", 0.1802, 0.1236, 0.6487], ["O", 0.406, 0.117, 0.6468], ["O", 0.4275, 0.7936, 0.4691], ["Ti", 0.1739, 0.9458, 0.3201], ["O", 0.9018, 0.8227, 0.2795], ["O", 0.9951, 0.2905, 0.2116], ["O", 0.2299, 0.5351, 0.9288], ["O", 0.0983, 0.8502, 0.2266], ["O", 0.5266, 0.1683, 0.4976], ["O", 0.6193, 0.6948, 0.7974], ["Ti", 0.7337, 0.2981, 0.752], ["B", 0.5711, 0.2358, 0.4086], ["Ti", 0.4673, 0.9665, 0.2177], ["O", 0.108, 0.3705, 0.6229], ["B", 0.5731, 0.4762, 0.7063], ["Ti", 0.0747, 0.993, 0.598], ["O", 0.0505, 0.1548, 0.0737], ["B", 0.5321, 0.1499, 0.0547], ["B", 0.2381, 0.0009, 0.9558], ["O", 0.0626, 0.7615, 0.8681], ["Ti", 0.6498, 0.0394, 0.5956], ["O", 0.4185, 0.7044, 0.8447], ["O", 0.7353, 0.9458, 0.683], ["O", 0.089, 0.3454, 0.8334], ["O", 0.6762, 0.4944, 0.4156], ["Ti", 0.0115, 0.1867, 0.3552], ["Ti", 0.4914, 0.5412, 0.1529], ["O", 0.9563, 0.5231, 0.8835], ["O", 0.4586, 0.5047, 0.991], ["O", 0.468, 0.8834, 0.0883], ["B", 0.6865, 0.0294, 0.9666], ["B", 0.8084, 0.7538, 0.2658], ["O", 0.0383, 0.1455, 0.5034], ["Ti", 0.2965, 0.0087, 0.7105], ["O", 0.507, 0.3201, 0.3655], ["O", 0.4892, 0.5534, 0.7317], ["O", 0.8678, 0.3654, 0.7043], ["Ti", 0.9487, 0.6812, 0.8129], ["B", 0.8801, 0.6901, 0.0746], ["O", 0.1111, 0.0893, 0.2807], ["O", 0.9342, 0.9354, 0.6427], ["B", 0.9724, 0.2302, 0.1097], ["B", 0.8062, 0.1992, 0.986], ["Ti", 0.2011, 0.1687, 0.1342], ["Ti", 0.7019, 0.7718, 0.9051], ["O", 0.6834, 0.1809, 0.6747], ["B", 0.1472, 0.4239, 0.3689], ["O", 0.9705, 0.7712, 0.0953], ["O", 0.5645, 0.8887, 0.3018], ["Ti", 0.4756, 0.3701, 0.9154], ["Ti", 0.3312, 0.6467, 0.96], ["B", 0.838, 0.8909, 0.6944], ["O", 0.2644, 0.0478, 0.0591], ["Ti", 0.1985, 0.3807, 0.9302], ["O", 0.1335, 0.9305, 0.4656], ["O", 0.0527, 0.4274, 0.0392], ["O", 0.8541, 0.4872, 0.2709], ["O", 0.7333, 0.72, 0.3492], ["O", 0.9328, 0.5718, 0.0797], ["O", 0.9958, 0.5921, 0.6955], ["O", 0.5498, 0.9285, 0.5499], ["O", 0.5954, 0.6511, 0.5183], ["O", 0.8655, 0.1424, 0.3404], ["O", 0.2369, 0.2908, 0.0499], ["O", 0.636, 0.4843, 0.1634], ["O", 0.6357, 0.4678, 0.6092], ["O", 0.3435, 0.3438, 0.8549], ["O", 0.5805, 0.0765, 0.9752], ["Ti", 0.1629, 0.2482, 0.5517], ["O", 0.781, 0.0867, 0.0081], ["O", 0.1382, 0.9372, 0.9442], ["Ti", 0.5589, 0.7473, 0.3909], ["Ti", 0.3576, 0.3422, 0.3278], ["O", 0.3257, 0.9618, 0.2911], ["O", 0.7915, 0.6923, 0.166], ["O", 0.8348, 0.7019, 0.9603], ["O", 0.8392, 0.7909, 0.7608], ["O", 0.2554, 0.4405, 0.4037], ["O", 0.7624, 0.2538, 0.8938], ["O", 0.285, 0.2311, 0.2569], ["O", 0.6021, 0.7397, 0.0238], ["O", 0.3082, 0.0207, 0.8639], ["O", 0.3736, 0.8879, 0.6444], ["O", 0.8732, 0.2605, 0.0578], ["B", 0.4147, 0.1757, 0.549], ["B", 0.4987, 0.7733, 0.069], ["O", 0.6793, 0.2167, 0.3661], ["O", 0.7023, 0.9252, 0.9173], ["O", 0.7421, 0.0534, 0.4729], ["O", 0.5106, 0.1118, 0.1623], ["B", 0.1414, 0.8209, 0.9311], ["O", 0.5364, 0.6383, 0.2828], ["B", 0.982, 0.507, 0.9927], ["B", 0.4469, 0.8693, 0.5555], ["Ti", 0.0062, 0.4335, 0.732], ["B", 0.5097, 0.6543, 0.7899], ["O", 0.0932, 0.3223, 0.4056], ["O", 0.3882, 0.4478, 0.2115], ["O", 0.2303, 0.7621, 0.9774], ["O", 0.0937, 0.4954, 0.2941], ["B", 0.7602, 0.1367, 0.3939], ["O", 0.3262, 0.2363, 0.4994], ["O", 0.5954, 0.3921, 0.7891], ["Ti", 0.9833, 0.4553, 0.198], ["Ti", 0.7099, 0.5568, 0.2778], ["O", 0.1605, 0.9226, 0.6978]]}, "run_times": ["r²SCAN and HSE06 on the channel's crystal in our DFT code (4 atoms): 11 s on 16 vCPUs (Intel Xeon).", "melt, quench and vibrations of the glass with PET-MAD, 6 runs (110 atoms): 1,914 to 2,860 s each on 4 vCPUs (AMD EPYC).", "r²SCAN relaxation of the glass in our DFT code, 6 runs (110 atoms): 242 to 987 s each on 16 vCPUs (AMD EPYC, Intel Xeon).", "levels of the glass in our DFT code, once with HSE06 and twice with dielectric-dependent PBE0, 6 runs (110 atoms): 272 to 730 s each on 16 vCPUs (AMD EPYC, Intel Xeon).", "melt and quench of the insulator on the channel with PET-MAD, 10 runs (298 atoms): 1,290 to 2,021 s each on 16 vCPUs (AMD EPYC).", "r²SCAN relaxation of the stack in our DFT code, 10 runs (388 atoms): 454 to 888 s each on 16 vCPUs (AMD EPYC)."]}